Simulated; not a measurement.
{"formula": "CdGa2S4", "space_group": "I-4", "property": "relaxed structure and ground state", "method": {"name": "PBE", "program": "dft", "in_general": "The crystal is relaxed with density functional theory in a plane-wave PAW code, using PBE, a GGA functional, with spin. DFT starts from a learned potential's guess (PET-MAD or PET-OMat) where that lies near the starting structure, and from the starting structure too where the guess goes far. A few collinear magnetic orders are tried wherever a moment survives, and the relaxation keeps the starting symmetry unless such an order lowers it. All this is at 0 K, for perfectly ordered crystals, without zero-point energy, spin–orbit coupling, a Hubbard U or long-range dispersion forces."}, "structure": {"cell": {"a": 5.644, "c": 10.367}, "sites": [["Cd", "2a", 0, 0, 0], ["Ga", "2b", 0, 0, 0.5], ["Ga", "2c", 0, 0.5, 0.25], ["S", "8g", 0.2336, 0.2279, 0.6351]], "relaxed_in": "PBE", "starting_structure": "a measured one from the Crystallography Open Database", "before_relaxation": {"space_group": "I-4", "cell": {"a": 5.576, "c": 10.074}, "sites": [["Cd", "2a", 0, 0, 0], ["Ga", "2b", 0, 0, 0.5], ["Ga", "2c", 0, 0.5, 0.25], ["S", "8g", 0.23, 0.24, 0.64]]}}, "values": {"volume_Å3_per_atom": 23.59, "density_g_per_cm3": 3.82, "formation_energy_eV_per_atom": -0.699, "band_gap_eV": 2.09, "least_direct_gap_eV": 2.09, "magnetic_order": "none"}, "measured": ["Measured at an unlisted temperature: a = 5.576 Å and c = 10.074 Å (Hahn et al., Zeitschrift für anorganische und allgemeine Chemie 279, 241, 1955; COD 1537372). The relaxed volume is 5.4% larger. In the measured cell, the relaxed fractional coordinates put every atom within 0.09 Å of its measured place."], "notes_on_the_results": {"notes": ["Relaxed CdGa₂S₄: space group I-4, 7 atoms in the primitive cell, 23.59 Å³ per atom, 3.82 g/cm³", "Neighbours: Cd has 4 S at 2.57 Å [CdS₄ tetrahedron, angles 107 to 114°]. Ga1 has 4 S at 2.31 Å [GaS₄ tetrahedron]. Ga2 has 4 S at 2.31 Å [GaS₄ tetrahedron, angles 105 to 118°]. S has 2 Ga at 2.31 Å (112° apart) and 1 Cd at 2.57 Å. The shortest Cd–Ga distance is 3.83 Å and Ga–Ga 3.83 Å.", "Formation energy: −0.699 eV per atom, from hcp Cd (space group P6_3/mmc), α-Ga (space group Cmce) and orthorhombic S₈ (space group Fddd).", "Magnetism: no moments survive from a start with parallel spins.", "Band gap (PBE): 2.09 eV, direct, at Γ."]}, "run_times": {"this_calculation": ["PBE single point, 2 runs (7 atoms): 6 s (4×4×4 k-mesh, spin-polarised) and 9 s (245 k-points) on 4 vCPUs (AMD EPYC).", "PBE relaxation (7 atoms, 4×4×4 k-mesh, 6 steps): 11 s on 4 vCPUs (AMD EPYC).", "PBE single point with band energies, 2 runs (7 atoms, 4×4×4 k-mesh): 5 s (bands at 18 k-points) and 12 s (bands at 80 k-points) on 4 vCPUs (AMD EPYC).", "Together these used 2.9 vCPU-minutes."]}}